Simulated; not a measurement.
{"material": "amorphous Zr₇₅Al₁₈Ta₇ oxide", "family": "amorphous high-κ oxides", "design": {"base": "Zr", "second": "Ta", "second_percent": 7, "third": "Al", "third_percent": 18, "fourth": null, "fourth_percent": 0, "nitrogen": 0}, "nominal_atomic_percent": {"Al": 6.11, "O": 66.04, "Ta": 2.38, "Zr": 25.47}, "method": "One cell of this glass, which learned potentials quenched from the melt and DFT then relaxed. One cell's values scatter about the glass's. Springs kept the hot anions from pairing. So fast a quench leaves more disorder than a real glass has, and the composition may really crystallise or unmix. VASP then calculated the cells in r²SCAN+rVV10 at one k-point, without spin. A cell counts as relaxed if no force is over 0.15 eV/Å. A learned potential proposes how the ions follow a strain or a field, and directions in which it slides are pinned. That can leave one cell's modulus a fifth too high. The moduli are Voigt's averages, an upper bound. Neighbours are counted within 1.32 times the cation's usual distance to its three nearest anions, and their means are over the cations. The mean bond length averages each kind of bond's median. The formation energy is from the elements' crystals and molecules, whose runs had their own cutoff and k-meshes, with no correction. The electrons' responses are plain r²SCAN's. The spectrum is of independent electrons on a finer mesh, with the empty bands raised by HSE06's shift. Tauc's line is fitted where α is 30,000 to 200,000 per cm, and no gap is given where it ends well below the cells' lowest transitions. The index is at 633 nm, from ε∞ in a finite field, with that spectrum's dispersion.", "check_against_measurements": {"summary": "Against measurements on dense films and bulk glasses of oxides and oxynitrides, this method's mean error, and its root-mean-square error in a change, were: density 1% low and 5% (45 cases); Young's modulus 18% low and 21% (29 cases); index 1% high and 3% (34 cases); dielectric constant κ 3% low and 37% (76 cases); Tauc gap 13% low and 23% (31 cases, and 1 with no value). Over amorphous materials of all sorts, they were 1% high and 2% for 50 bond lengths, and 1% high and 13% for 53 coordination numbers. No formation energy or thermal conductivity was compared.", "properties": {"density": {"bar": "met", "least_change_taken_as_resolved": "12%"}, "Young's modulus": {"bar": "missed, with an error in a change of 21% (23% among films), against a bar of 11% and 64% for predicting no change", "least_change_taken_as_resolved": "26%"}, "refractive index": {"bar": "missed, with an error in a change of 4.1% among films, against a bar of 3.5% and 19% for predicting no change", "least_change_taken_as_resolved": "7%"}, "dielectric constant κ": {"bar": "missed, with an error in a change of 37% (45% among films), against a bar of 15% and 90% for predicting no change", "least_change_taken_as_resolved": "57%"}, "Tauc gap": {"bar": "missed, with an error in a change of 23%, against a bar of 9% and 39% for predicting no change", "least_change_taken_as_resolved": "26%"}, "mean bond length": {"bar": "missed, with an error in a change of 2.7% among films, against a bar of 2% and 22% for predicting no change", "least_change_taken_as_resolved": "4%"}, "mean coordination number": {"bar": "missed, with an error in a change of 13% (15% among films), against a bar of 10% and 69% for predicting no change", "least_change_taken_as_resolved": "17%"}}}, "known_limit": "In the comparison with measurements, five of nine films with much La or Zr had a calculated κ of 1.6 to 1.8 times the measured one, though two of LaLuO₃ had a third too little. So a rise in κ that comes from adding either may not be real.", "atoms_in_the_cell": {"Al": 7, "O": 68, "Ta": 3, "Zr": 25}, "density_g_per_cm3": 5.565, "youngs_modulus_gpa": 144.936, "mean_coordination": 6.143, "mean_bond_length_angstrom": 2.08, "formation_energy_ev_per_atom": -3.511, "static_dielectric_constant": 22.318, "refractive_index": 2.145, "tauc_gap_ev": 5.009, "bulk_modulus_gpa": 117.21, "shear_modulus_gpa": 56.007, "electronic_dielectric_constant": 4.444, "hse06_gap_between_levels_at_gamma_ev": 4.711, "failures": [], "structure_from_the_learned_potential": {"cubic_cell_side_angstrom": 10.711, "positions_angstrom": {"Al": [[9.493, 2.078, 7.995], [3.913, 1.748, 10.569], [2.118, 8.976, 5.296], [5.772, 2.786, 5.268], [10.377, 4.515, 8.902], [9.943, 10.449, 6.089], [9.239, 9.403, 8.752]], "O": [[6.482, 9.535, 5.303], [2.544, 5.542, 4.507], [5.953, 7.268, 10.25], [4.399, 2.362, 1.46], [1.722, 7.711, 6.544], [5.131, 1.638, 6.569], [9.987, 3.418, 1.929], [7.036, 5.823, 1.942], [6.37, 8.193, 2.785], [6.384, 1.321, 4.354], [2.634, 4.002, 9.351], [7.455, 3.451, 5.3], [8.777, 8.734, 4.243], [1.707, 3.038, 3.459], [1.629, 6.318, 1.712], [6.541, 4.139, 0.276], [7.829, 1.975, 10.536], [1.649, 8.527, 0.125], [8.667, 0.73, 5.374], [9.756, 0.345, 9.123], [3.045, 6.549, 9.463], [10.346, 0.438, 1.072], [5.285, 6.888, 5.923], [1.716, 3.828, 1.227], [10.509, 1.259, 3.606], [7.808, 6.334, 4.708], [4.438, 10.517, 3.007], [4.238, 8.582, 0.975], [8.641, 4.497, 9.557], [1.774, 9.996, 8.337], [10.357, 8.168, 9.292], [0.645, 8.677, 2.385], [3.443, 9.758, 6.076], [9.584, 3.77, 7.323], [8.861, 9.388, 7.029], [6.582, 7.819, 7.909], [10.688, 1.179, 6.914], [2.634, 1.638, 7.965], [2.803, 8.397, 3.795], [7.83, 9.409, 9.782], [8.708, 6.587, 0.153], [2.079, 0.491, 2.443], [4.008, 8.635, 8.56], [8.218, 0.428, 2.621], [5.926, 10.38, 8.076], [10.699, 2.749, 9.225], [0.437, 5.572, 10.306], [8.544, 6.385, 7.22], [9.797, 5.976, 2.323], [4.153, 5.3, 0.951], [9.053, 8.736, 1.606], [1.777, 3.75, 6.411], [0.508, 9.802, 5.074], [0.043, 5.794, 4.987], [4.209, 0.134, 9.977], [2.7, 1.38, 5.141], [7.395, 3.341, 2.54], [5.002, 5.79, 3.305], [3.356, 5.623, 7.028], [6.424, 10.316, 0.989], [4.68, 3.344, 3.931], [9.978, 3.485, 4.615], [4.833, 2.648, 9.265], [2.117, 1.544, 0.05], [6.131, 5.189, 8.532], [5.005, 4.095, 6.228], [7.745, 1.887, 7.837], [0.519, 5.708, 7.854]], "Ta": [[4.38, 5.483, 5.026], [2.356, 5.21, 0.081], [1.446, 5.83, 6.279]], "Zr": [[10.616, 7.462, 0.744], [0.83, 4.935, 2.957], [8.216, 7.277, 2.873], [7.683, 6.454, 9.121], [5.525, 4.004, 2.066], [6.378, 10.203, 3.174], [8.489, 4.578, 1.023], [5.262, 6.995, 1.47], [4.768, 6.791, 8.112], [7.433, 7.857, 6.015], [10.057, 9.959, 3.116], [1.08, 0.997, 9.172], [0.779, 1.986, 1.726], [6.853, 0.478, 6.47], [3.568, 1.561, 3.389], [6.789, 3.178, 9.248], [0.957, 2.254, 5.275], [5.674, 9.419, 9.972], [2.635, 9.239, 2.07], [3.873, 10.65, 7.675], [1.756, 8.09, 8.897], [8.368, 0.214, 0.443], [8.896, 4.847, 5.775], [8.525, 2.198, 3.818], [3.525, 3.412, 7.663]]}}, "structure_relaxed_by_dft": {"cubic_cell_side_angstrom": 10.695, "positions_angstrom": {"Al": [[9.482, 2.056, 8.005], [3.914, 1.747, 10.567], [2.115, 8.954, 5.284], [5.777, 2.787, 5.283], [10.36, 4.501, 8.899], [9.921, 10.434, 6.072], [9.211, 9.389, 8.729]], "O": [[6.48, 9.519, 5.28], [2.521, 5.52, 4.489], [5.943, 7.25, 10.223], [4.391, 2.363, 1.479], [1.724, 7.708, 6.542], [5.118, 1.645, 6.58], [9.906, 3.336, 1.951], [7.008, 5.793, 1.928], [6.372, 8.177, 2.763], [6.323, 1.324, 4.339], [2.641, 3.997, 9.334], [7.46, 3.422, 5.308], [8.768, 8.69, 4.231], [1.727, 3.033, 3.46], [1.665, 6.345, 1.694], [6.518, 4.094, 0.278], [7.874, 2.007, 10.513], [1.628, 8.56, 0.105], [8.647, 0.71, 5.332], [9.728, 0.343, 9.108], [3.023, 6.549, 9.446], [10.351, 0.439, 1.055], [5.317, 6.849, 5.9], [1.666, 3.859, 1.243], [10.522, 1.25, 3.62], [7.805, 6.292, 4.67], [4.424, 10.488, 2.977], [4.224, 8.564, 0.944], [8.626, 4.522, 9.555], [1.765, 9.985, 8.3], [10.316, 8.143, 9.267], [0.642, 8.666, 2.382], [3.453, 9.739, 6.039], [9.555, 3.75, 7.337], [8.821, 9.395, 7.012], [6.568, 7.816, 7.893], [10.661, 1.172, 6.901], [2.616, 1.634, 7.966], [2.787, 8.367, 3.777], [7.816, 9.374, 9.767], [8.677, 6.596, 0.206], [2.083, 0.493, 2.458], [3.986, 8.616, 8.536], [8.211, 0.434, 2.612], [5.907, 10.349, 8.055], [10.689, 2.739, 9.239], [0.429, 5.569, 10.291], [8.526, 6.388, 7.198], [9.815, 5.948, 2.328], [4.145, 5.28, 0.929], [9.037, 8.741, 1.592], [1.763, 3.756, 6.417], [0.508, 9.776, 5.072], [0.032, 5.814, 4.99], [4.189, 0.138, 9.957], [2.718, 1.397, 5.162], [7.37, 3.345, 2.556], [4.964, 5.803, 3.281], [3.361, 5.625, 6.983], [6.418, 10.324, 0.978], [4.67, 3.395, 3.972], [9.986, 3.494, 4.621], [4.83, 2.638, 9.261], [2.125, 1.566, 0.066], [6.142, 5.188, 8.53], [5.032, 4.093, 6.259], [7.734, 1.857, 7.829], [0.502, 5.702, 7.849]], "Ta": [[4.378, 5.438, 5.013], [2.359, 5.206, 0.072], [1.438, 5.816, 6.275]], "Zr": [[10.602, 7.458, 0.738], [0.885, 4.969, 2.981], [8.213, 7.246, 2.831], [7.687, 6.481, 9.129], [5.512, 4.013, 2.068], [6.368, 10.193, 3.167], [8.47, 4.526, 1.027], [5.25, 6.989, 1.466], [4.777, 6.782, 8.085], [7.409, 7.824, 5.976], [10.037, 9.938, 3.116], [1.078, 0.974, 9.194], [0.784, 1.997, 1.739], [6.841, 0.469, 6.462], [3.58, 1.556, 3.404], [6.779, 3.191, 9.212], [0.957, 2.248, 5.275], [5.656, 9.404, 9.953], [2.63, 9.228, 2.051], [3.855, 10.634, 7.648], [1.748, 8.074, 8.865], [8.368, 0.222, 0.437], [8.887, 4.844, 5.773], [8.541, 2.212, 3.792], [3.525, 3.388, 7.647]]}}, "run_times": ["melt and quench on the learned potential PET-MAD-S 1.6 (with VASP's single points, to correct its pressure), 6 runs (97 to 103 atoms): 3,567 to 8,578 s each on 4 vCPUs (AMD EPYC, Intel Xeon).", "r²SCAN+rVV10 relaxation in VASP, 6 runs (97 to 103 atoms): 283 to 1,704 s each on 16 vCPUs (AMD EPYC, Intel Xeon).", "r²SCAN response to a field in VASP, 4 runs (97 to 103 atoms): 700 to 1,760 s each on 16 vCPUs (AMD EPYC, Intel Xeon).", "r²SCAN+rVV10 force constants in VASP, 4 runs (97 to 103 atoms): 369 to 607 s each on 16 vCPUs (AMD EPYC).", "r²SCAN+rVV10 elastic constants in VASP, 6 runs (97 to 103 atoms): 564 to 1,498 s each on 16 vCPUs (AMD EPYC, Intel Xeon).", "HSE06 levels in VASP, 4 runs (97 to 103 atoms): 158 to 327 s each on 16 vCPUs (AMD EPYC, Intel Xeon).", "r²SCAN optical spectrum in VASP, 4 runs (97 to 103 atoms): 699 to 1,056 s each on 16 vCPUs (AMD EPYC, Intel Xeon)."]}